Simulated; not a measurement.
{"material": "amorphous Zr₂Al₂O₇", "defect": "Pt in place of Al", "method": "These results are calculated by density functional theory, in the hybrid HSE06 unless a key names another functional. The film is modelled by 6 periodic cells, with no surface, which were chosen from 8 for a low energy and a wide gap. First the learned potential PET-MAD-S 1.6 quenched them from the melt at about 60 K/ps, with springs to keep hot anions from pairing. r²SCAN then aged each by keeping whichever of over 100 local disturbances lowered it, and r²SCAN+rVV10 relaxed it to zero stress. Plain r²SCAN then relaxed its atoms once more. Each site is a random Al atom of a cell. The film only relaxes about the defect, and isn't melted or annealed with it, so an impurity that was there during growth may be bonded otherwise. Our plane-wave PAW DFT code relaxed each charge at fixed volume and spin, first in r²SCAN (500 eV) from distorted starts and from the neighbouring charges' structures, and then in HSE06 (450 eV) from the best of those, at Γ. Spin–orbit coupling and zero-point motion are left out. Charged cells have Kumagai and Oba's correction, and vertical levels that of Gake et al., both in our own code, with the film's dielectric constants from perturbation theory in r²SCAN, at Γ in one to three of its cells.", "known_error": "In our tests, mostly on vacancies, H and main-group guests in oxides and nitrides, a site's thermodynamic level in HSE06 moved by 0.05 eV in VASP at the same structures (root mean square), by 0.2 in a cell four times as large, and by 0.2 with 60% more starts, which moved a mean of six sites by 0.1. Most hardly moved, and a few by 1 eV or more. Those starts moved HSE06's vertical levels by 0.4 eV, and formation energies in both HSE06 and r²SCAN by 0.2, apart from two sites in Si₃N₄. Where we compared them, HSE06's gaps of such cells lay from about 1.5 eV under measured ones (SiO₂ and AlN) to about 1 over (Nb₂O₅), so whether a level near an edge is in a real film's gap isn't settled.", "check_against_measurements": "In HSE06, eleven vertical levels in amorphous oxides were 0.9 eV from measured absorption, photoemission and detrapping energies (root mean square), which misses our bar of 0.6, though an absorption also has the attraction that these leave out. The error in a change was 1.2 eV, against 2.1 for predicting none. HSE06's thermodynamic levels in two silicate glasses failed against redox potentials in melts: under 80% of pairs were in order, and changes were worse than predicting none. A melt compensates each charge and these cells don't, and the errors follow the defect's charge, by about 1 eV for each unit.", "definitions": "A level is the Fermi level at which two relaxed charges are equal in energy, whatever barrier lies between them. A vertical level keeps the atoms of its first charge, and has no attraction between electron and hole. Each method's edges are its own highest filled and lowest empty levels of the same cell with nothing added. They can be tail states, and they and the film's own traps can lie on the miscoordinated atoms that a fast quench leaves. U is the level at which a charge gains an electron less that at which it loses one. It is given only at sites where every carrier is on or beside the defect, and the spin on the Pt changes in both steps with no bond between anions made or broken, so its mean needn't be the difference of the mean levels. A carrier counts as spread if under about half of it lies in a sphere of 15 atoms' volume. So small a cell can't hold a shallow, hydrogen-like state. A state with no unpaired electron is spin-restricted. Each method has its own state of each charge, which is the lowest that it found, except that one with a spread carrier has to be 0.7 eV lower to count, and one with a carrier trapped elsewhere 0.5 eV. Charges that weren't tried can be lower, as the film itself can trap further carriers. A bond is any contact within 0.45 Å of the covalent radii's sum that no third atom bridges at over 80°. Formation energies have the Fermi level at the method's own valence edge, and exchange atoms with fcc Pt and fcc Al. They leave out what the glass itself gained, where undoing the defect shows a gain. If the Pt held all the change, its formal valence would be the charge plus 3. An atom's spin or share is that in its Voronoi cell.", "charges_tried": ["+1", "0", "−1", "−2", "−3"], "site": "3 of 6", "place_angstrom": [3.09, 9.42, 4.25], "bonds_of_the_Al_that_was_there_in_r2scan": "O at 1.77, O at 1.85, O at 1.86, O at 1.87, O at 1.92 Å", "the_host_cells_atoms_by_number_of_bonds_in_r2scan": {"Al": {"4": 6, "5": 11, "6": 3}, "O": {"2": 1, "3": 41, "4": 27, "5": 1}, "Zr": {"6": 5, "7": 9, "8": 6}}, "structure_before_relaxing_made_from_the_r2scan_host": {"lattice_angstrom": [[10.714, -0.112, -0.117], [-0.111, 10.955, 0.181], [-0.117, 0.184, 10.579]], "positions_angstrom": {"Al1": [8.22, 5.97, 4.53], "Al2": [-0.12, 9.54, 8.45], "Al3": [1.67, 11.92, 8.99], "Al4": [3.03, 5.37, 9.95], "Al5": [2.36, 6.04, 5.57], "Al6": [3.88, 1.42, 3.73], "Al7": [2.24, 8.37, 7.06], "Al8": [5.32, 5.04, 1.35], "Al9": [0.44, 10.5, 5.94], "Al10": [8.19, 6.18, 1.5], "Al11": [6.21, 10.92, 4.42], "Al12": [10.07, 7.25, 6.2], "Al13": [9.05, 4.87, 7.51], "Al14": [2.43, 8.72, 9.98], "Al15": [0.48, 9.7, 2.77], "Al16": [6.4, 0.67, 9.99], "Al17": [9.58, 0.92, 4.0], "Al18": [8.04, 8.99, 10.18], "Al19": [10.27, 1.46, 7.39], "O20": [3.46, 7.43, 6.14], "O21": [1.35, 4.75, 6.34], "O22": [5.18, 2.95, 7.46], "O23": [4.55, 4.38, 10.53], "O24": [7.58, 3.0, 1.59], "O25": [10.49, 10.19, 4.18], "O26": [0.03, 1.33, 9.42], "O27": [7.52, 8.66, 8.51], "O28": [3.18, 10.85, 3.2], "O29": [9.52, 5.05, 0.88], "O30": [9.71, 9.64, 9.77], "O31": [1.08, 7.31, 6.11], "O32": [3.54, 7.08, 9.63], "O33": [7.69, 10.77, 10.78], "O34": [8.66, 0.64, 7.5], "O35": [5.28, 4.23, 2.88], "O36": [8.04, 10.95, 4.48], "O37": [4.25, 8.09, 3.63], "O38": [9.62, 4.55, 9.16], "O39": [3.62, 9.01, 1.01], "O40": [9.45, 2.41, 0.06], "O41": [1.24, 5.3, 9.75], "O42": [9.86, 9.13, 6.68], "O43": [9.32, 5.28, 5.77], "O44": [4.66, 10.03, 5.07], "O45": [3.22, 2.28, 2.34], "O46": [9.79, 1.19, 2.27], "O47": [10.56, 1.17, 5.52], "O48": [6.85, 3.41, 5.56], "O49": [5.54, 9.14, 7.09], "O50": [0.85, 3.25, 1.36], "O51": [8.86, 7.26, 0.18], "O52": [2.43, 5.87, 3.78], "O53": [8.99, 2.66, 4.07], "O54": [9.31, 3.02, 7.04], "O55": [4.94, 0.8, 0.14], "O56": [1.74, 8.62, 3.27], "O57": [7.41, 7.53, 2.46], "O58": [2.77, 5.2, 1.28], "O59": [2.07, 10.51, 10.01], "O60": [8.18, 5.06, 3.06], "O61": [6.55, 6.13, 5.12], "O62": [6.73, 2.38, 9.48], "O63": [6.9, 5.35, 0.56], "O64": [1.14, 8.31, 8.6], "O65": [1.11, 2.54, 7.71], "O66": [3.78, 1.5, 5.49], "O67": [9.22, 7.45, 4.58], "O68": [6.28, -2.27, 10.36], "O69": [6.42, 0.61, 5.99], "O70": [7.17, 8.8, 5.33], "O71": [0.19, 4.42, 3.54], "O72": [3.35, 1.3, 7.99], "O73": [9.58, 9.36, 1.94], "O74": [1.88, 2.93, 4.71], "O75": [3.47, 9.21, 8.28], "O76": [1.38, 7.54, 0.54], "O77": [9.65, 6.64, 7.86], "O78": [4.77, 6.65, 1.66], "O79": [1.06, -0.05, 1.41], "O80": [2.39, 2.13, 10.19], "O81": [5.61, 6.62, 7.51], "O82": [6.43, 9.87, 2.97], "O83": [0.66, 10.96, 7.73], "O84": [7.36, 4.45, 8.02], "O85": [3.86, 4.81, 5.86], "O86": [3.2, 4.16, 8.53], "O87": [5.94, 11.2, 8.5], "O88": [2.13, 9.81, 5.86], "O89": [5.67, 1.46, 3.52], "Zr90": [3.04, 0.32, 0.98], "Zr91": [10.71, 3.5, 5.26], "Zr92": [9.77, 0.45, 11.0], "Zr93": [5.72, 4.83, 6.61], "Zr94": [4.5, 0.0, 6.83], "Zr95": [7.2, 2.18, 7.24], "Zr96": [2.76, 7.1, 2.16], "Zr97": [7.54, 9.91, 7.02], "Zr98": [5.23, 8.06, 8.8], "Zr99": [9.63, 3.32, 2.13], "Zr100": [2.14, 3.94, 2.8], "Zr101": [8.36, 9.04, 3.54], "Zr102": [10.45, 6.58, 9.86], "Zr103": [5.53, 8.5, 1.83], "Zr104": [5.37, 7.84, 5.46], "Zr105": [7.83, 4.01, 10.19], "Zr106": [4.36, 2.7, 9.4], "Zr107": [0.49, 3.38, 9.95], "Zr108": [6.79, 3.18, 3.46], "Zr109": [2.87, 3.12, 6.61], "Pt110": [3.09, 9.42, 4.25]}}, "gap_in_hse06_ev": 5.06, "gap_in_r2scan_ev": 3.94, "levels": [{"charges": "+1/0", "above_valence_edge_in_hse06_ev": 2.79, "below_conduction_edge_in_hse06_ev": 2.27, "above_valence_edge_in_r2scan_ev": 2.04}, {"charges": "0/−1", "above_valence_edge_in_hse06_ev": 2.02, "below_conduction_edge_in_hse06_ev": 3.04, "above_valence_edge_in_r2scan_ev": 1.26}, {"charges": "−1/−2", "above_valence_edge_in_hse06_ev": 4.11, "below_conduction_edge_in_hse06_ev": 0.96, "above_valence_edge_in_r2scan_ev": 3.28}, {"charges": "−2/−3", "above_valence_edge_in_hse06_ev": 3.45, "below_conduction_edge_in_hse06_ev": 1.62, "above_valence_edge_in_r2scan_ev": 2.65}, {"charges": "+1/−1", "above_valence_edge_in_hse06_ev": 2.41, "below_conduction_edge_in_hse06_ev": 2.66, "above_valence_edge_in_r2scan_ev": 1.65}, {"charges": "−1/−3", "above_valence_edge_in_hse06_ev": 3.78, "below_conduction_edge_in_hse06_ev": 1.29, "above_valence_edge_in_r2scan_ev": 2.97}], "vertical_levels": [{"from_charge": "+1", "to_charge": "0", "above_valence_edge_in_hse06_ev": 4.63, "below_conduction_edge_in_hse06_ev": 0.43}, {"from_charge": "0", "to_charge": "+1", "above_valence_edge_in_hse06_ev": 0.84, "below_conduction_edge_in_hse06_ev": 4.23}, {"from_charge": "0", "to_charge": "−1", "above_valence_edge_in_hse06_ev": 4.29, "below_conduction_edge_in_hse06_ev": 0.77}, {"from_charge": "−1", "to_charge": "0", "above_valence_edge_in_hse06_ev": 0.51, "below_conduction_edge_in_hse06_ev": 4.55}, {"from_charge": "−2", "to_charge": "−1", "above_valence_edge_in_hse06_ev": 2.17, "below_conduction_edge_in_hse06_ev": 2.89}, {"from_charge": "−2", "to_charge": "−3", "above_valence_edge_in_hse06_ev": 5.24, "below_conduction_edge_in_hse06_ev": -0.17, "notes_on_hse06": ["Here it lies within the conduction band."]}, {"from_charge": "−3", "to_charge": "−2", "above_valence_edge_in_hse06_ev": 1.99, "below_conduction_edge_in_hse06_ev": 3.07}], "u_by_charge_in_hse06_ev": {"0": -0.77, "−1": 2.08, "−2": -0.66}, "states_in_hse06": [{"charge": "+1", "unpaired_electrons": 0, "carriers": "on or beside the defect", "lowest_of_the_charges_tried_at_fermi_levels": "below 2.41 eV", "formation_energy_in_r2scan_ev": 6.6, "correction_included_in_hse06_ev": 0.32, "bonds_of_the_added_Pt": "O at 1.95, O at 1.95, O at 1.96, O at 2.03, O at 2.04, O at 2.09 Å", "unpaired_electrons_tried_in_either_method": [0, 2, 4], "starts": {"HSE06": 1, "r²SCAN": 11}, "largest_force_ev_per_angstrom": 0.037, "relaxed_positions_of_atoms_that_moved_over_0.15_angstrom": {"Al5": [2.34, 5.95, 5.44], "Al6": [3.71, 1.52, 3.83], "O20": [3.37, 7.64, 5.79], "O21": [1.37, 4.53, 6.05], "O28": [3.08, 10.8, 3.32], "O31": [1.11, 7.14, 6.21], "O37": [4.35, 8.05, 3.46], "O44": [4.75, 9.93, 5.15], "O45": [3.21, 2.06, 2.15], "O56": [1.6, 8.45, 3.26], "O66": [3.7, 1.24, 5.63], "O71": [0.38, 4.0, 3.61], "O74": [2.8, 3.0, 4.44], "O81": [5.51, 6.68, 7.38], "O85": [3.84, 4.96, 5.99], "O88": [1.97, 9.85, 6.0], "Zr91": [10.45, 3.49, 5.34], "Zr100": [2.29, 3.87, 2.68], "Pt110": [3.1, 9.18, 4.42]}}, {"charge": "0", "unpaired_electrons": 1, "carriers": "on or beside the defect", "formation_energy_in_r2scan_ev": 8.64, "bonds_of_the_added_Pt": "O at 1.97, O at 2.01, O at 2.03, O at 2.09, O at 2.12 Å", "atoms_with_most_spin": [{"atom": "Pt110", "spin": 0.62}, {"atom": "O28", "spin": 0.17, "from_the_added_atom_angstrom": 2.1, "bonds": "Al at 1.78, Zr at 2.02, Pt at 2.12 Å"}, {"atom": "O20", "spin": 0.11, "from_the_added_atom_angstrom": 2.6, "bonds": "Al at 1.81, Al at 1.86, Zr at 2.10 Å"}], "unpaired_electrons_tried_in_either_method": [1, 3], "starts": {"HSE06": 1, "r²SCAN": 14}, "largest_force_ev_per_angstrom": 0.031, "relaxed_positions_of_atoms_that_moved_over_0.15_angstrom": {"O28": [3.41, 10.84, 3.04], "O37": [4.4, 7.97, 3.53], "O56": [1.6, 8.45, 3.21], "O88": [2.04, 9.91, 6.05], "Pt110": [3.08, 9.22, 4.36]}}, {"charge": "−1", "unpaired_electrons": 0, "carriers": "on or beside the defect", "lowest_of_the_charges_tried_at_fermi_levels": "above 2.41 eV and below 3.78 eV", "formation_energy_in_r2scan_ev": 9.9, "correction_included_in_hse06_ev": -0.07, "bonds_of_the_added_Pt": "O at 1.96, O at 1.96, O at 2.02, O at 2.03 Å", "other_minima": [{"uncorrected_energy_over_this_in_hse06_ev": 0.2, "unpaired_electrons": 0}], "unpaired_electrons_tried_in_either_method": [0, 2], "starts": {"HSE06": 2, "r²SCAN": 15}, "largest_force_ev_per_angstrom": 0.035, "relaxed_positions_of_atoms_that_moved_over_0.15_angstrom": {"Al6": [3.62, 1.63, 3.83], "Al15": [0.55, 9.9, 2.79], "O21": [1.41, 4.66, 6.12], "O28": [2.61, 11.13, 3.39], "O37": [4.57, 7.72, 3.67], "O39": [3.68, 8.91, 0.86], "O43": [9.29, 5.11, 5.74], "O44": [4.82, 9.99, 4.93], "O45": [3.28, 2.27, 2.13], "O56": [1.73, 8.62, 2.87], "O71": [0.27, 4.19, 3.6], "O74": [2.43, 2.91, 4.46], "O76": [1.41, 7.46, 0.41], "O78": [4.79, 6.66, 1.47], "O79": [1.0, 0.06, 1.3], "O83": [0.55, 11.05, 7.77], "O88": [2.2, 9.94, 6.24], "O89": [5.53, 1.53, 3.53], "Zr90": [2.99, 0.45, 1.04], "Zr91": [10.59, 3.49, 5.34], "Zr94": [4.37, -0.1, 6.79], "Zr96": [2.78, 7.06, 1.97], "Pt110": [3.41, 9.37, 3.72]}}, {"charge": "−2", "unpaired_electrons": 1, "carriers": "on or beside the defect", "formation_energy_in_r2scan_ev": 13.18, "correction_included_in_hse06_ev": 0.02, "bonds_of_the_added_Pt": "O at 2.07, O at 2.09, O at 2.21, O at 2.31, Al at 2.49 Å", "atoms_with_most_spin": [{"atom": "Pt110", "spin": 0.61}, {"atom": "O56", "spin": 0.13, "from_the_added_atom_angstrom": 2.3, "bonds": "Al at 1.71, Zr at 2.04, Pt at 2.31 Å"}, {"atom": "O44", "spin": 0.12, "from_the_added_atom_angstrom": 2.2, "bonds": "Al at 1.85, Zr at 2.14, Pt at 2.21, Zr at 2.23 Å"}], "unpaired_electrons_tried_in_either_method": [1, 3], "starts": {"HSE06": 2, "r²SCAN": 17}, "largest_force_ev_per_angstrom": 0.039, "relaxed_positions_of_atoms_that_moved_over_0.15_angstrom": {"Al6": [4.03, 1.16, 3.67], "O28": [4.07, 10.61, 2.63], "O37": [4.46, 7.87, 3.51], "O39": [3.5, 8.94, 0.87], "O44": [4.81, 10.14, 5.02], "O45": [3.15, 2.07, 2.45], "O56": [1.48, 8.37, 3.01], "O61": [6.53, 6.22, 5.28], "O76": [1.34, 7.42, 0.44], "O78": [4.77, 6.78, 1.4], "O81": [5.66, 6.44, 7.94], "O82": [6.59, 9.91, 2.95], "O88": [2.02, 9.82, 6.05], "Zr103": [5.38, 8.71, 1.85], "Zr104": [5.29, 7.98, 5.28], "Pt110": [2.81, 9.91, 4.12]}}, {"charge": "−3", "unpaired_electrons": 0, "carriers": "on or beside the defect", "lowest_of_the_charges_tried_at_fermi_levels": "above 3.78 eV", "formation_energy_in_r2scan_ev": 15.83, "correction_included_in_hse06_ev": 0.36, "bonds_of_the_added_Pt": "O at 2.03, O at 2.07, O at 2.38, Al at 2.39, Al at 2.48 Å", "unpaired_electrons_tried_in_either_method": [0, 2], "starts": {"HSE06": 1, "r²SCAN": 15}, "largest_force_ev_per_angstrom": 0.033, "relaxed_positions_of_atoms_that_moved_over_0.15_angstrom": {"Al6": [3.99, 1.22, 3.69], "O25": [10.36, 10.11, 4.21], "O28": [4.06, 10.62, 2.62], "O32": [3.44, 7.08, 9.51], "O37": [4.37, 7.9, 3.5], "O39": [3.44, 8.93, 0.88], "O44": [4.86, 10.12, 5.04], "O45": [3.17, 2.13, 2.43], "O56": [1.17, 8.08, 2.89], "O61": [6.53, 6.22, 5.28], "O68": [6.22, -2.11, 10.38], "O76": [1.32, 7.42, 0.33], "O78": [4.78, 6.79, 1.39], "O81": [5.66, 6.41, 7.99], "O88": [2.0, 9.84, 5.96], "Zr103": [5.33, 8.7, 1.84], "Zr104": [5.29, 8.04, 5.23], "Pt110": [2.71, 10.1, 4.03]}}]}